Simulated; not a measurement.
{"formula": "KNpF8", "space_group": "P4/nmm", "property": "spin–orbit splittings at the band edges", "method": {"name": "r²SCAN with spin–orbit coupling", "program": "dft", "known_error": "In our tests on 11 semiconductors with no atom heavier than tellurium, r²SCAN's split-off energies were typically 5% under the measured ones (in Carrier and Wei, arXiv:cond-mat/0403409), while its gaps are usually too narrow, and its spin splittings have had only one test against measurement (Sakano et al., arXiv:1205.3005)."}, "notes": ["The bands, and so the gap, were made self-consistent with spin–orbit coupling, with no atom moved.", "The crystal has an inversion, which with time reversal keeps every level twofold, so no band's spins are split.", "Coordinates of k are in the reciprocal axes of the conventional cell.", "The remaining notes are on the crystal's structure and ground state.", "Where empty 5f levels set the gap, that in r²SCAN can be far narrower than a hybrid functional's, and we haven't tested it against measurement.", "With spin–orbit coupling a gap in r²SCAN is usually too narrow, so it needn't be nearer the real one than the gap without."], "values": {"r²SCAN_gap_without_the_coupling_eV": 2.11, "r²SCAN_gap_with_the_coupling_eV": 1.47, "valence_top_at": "near k = (0, 0, 0.27)", "conduction_bottom_at": "Z", "valence_spin_splitting_meV": 0, "valence_spin_splitting_coefficient_α_eV_Å": 0, "conduction_spin_splitting_meV": 0, "conduction_spin_splitting_coefficient_α_eV_Å": 0}, "structure": {"origin_choice": 2, "cell": {"a": 7.464, "c": 5.251}, "sites": [["K", "2a", 0.75, 0.25, 0], ["Np", "2c", 0.25, 0.25, 0.4091], ["F", "8i", 0.25, 0.0187, 0.6233], ["F", "8j", 0.0885, 0.0885, 0.185]], "relaxed_in": "r²SCAN", "starting_structure": "a guess, made by putting other elements into another crystal's structure, and relaxing or resizing it with learned potentials"}, "ground_state": {"method": "r²SCAN", "program": "dft", "energy_above_hull_meV_per_atom": 5, "magnetic_order": "none"}, "notes_on_the_results": {"notes": ["Without the coupling, neither edge is a threefold level that lies clear of the other bands, so no split-off energy is given."]}, "run_times": {"this_property": ["r²SCAN+SOC single point with band energies (20 atoms, 45 k-points, with a search for the band edges over many further k-points): 2.2 min on 16 vCPUs (AMD EPYC)."]}}